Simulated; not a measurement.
{"formula": "Na2YbCdSb2", "space_group": "Pmc2_1", "property": "second-order optical susceptibility", "method": {"name": "r²SCAN perturbation theory to third order, for the electrons at low frequency with the ions held, on the structure from r²SCAN+rVV10", "program": "The DFT code, with our own scripts for the figures over directions", "known_error": "The error of these figures isn't known, since our tests against measurement counted no such run."}, "notes": ["The response has local fields but no excitons, and keeps r²SCAN's own gap, which is about 0.1 eV on its k-mesh, though a mesh can miss the band edges.", "The remaining notes are on the crystal's structure and ground state.", "r²SCAN binds trivalent Yb too weakly, by about 0.6 eV for each Yb atom beyond its usual error, and divalent YbCl₂ by 0.4, in our tests against measurement.", "r²SCAN puts ytterbium's filled 4f states too high, so the real gap may be much wider than r²SCAN's."], "caution": "Some of these results are doubtful; see the notes after them.", "values": {"powder_d_pm_per_V": null, "largest_d_with_pump_and_harmonic_polarised_alike_pm_per_V": null}, "structure": {"cell": {"a": 4.616, "b": 9.124, "c": 7.695}, "sites": [["Na", "2a", 0, 0.1696, 0], ["Na", "2b", 0.5, 0.0773, 0.316], ["Yb", "2a", 0, 0.4441, 0.3753], ["Cd", "2b", 0.5, 0.313, 0.7116], ["Sb", "2a", 0, 0.1573, 0.5961], ["Sb", "2b", 0.5, 0.3811, 0.0911]], "relaxed_in": "r²SCAN+rVV10", "starting_structure": "a calculated one from the Materials Project"}, "ground_state": {"method": "r²SCAN+rVV10", "program": "dft", "energy_above_hull_meV_per_atom": 0, "magnetic_order": "none"}, "notes_on_the_results": {"notes": ["This run failed a check, so its figures are only in these notes, as calculated, and aren't given as values. In r²SCAN+rVV10 the gap is only 0.09 eV, under our limit of 0.3 eV, below which a response of third order may be far off. In r²SCAN+rVV10 the least direct gap is only 0.10 eV, under our limit of 0.7 eV, below which a response of third order depends strongly on the gap, and may not be converged. The program's own bound on the numerical error of its third-order response, in r²SCAN, stayed over a quarter of the largest entry on the meshes that were tried.", "d = χ⁽²⁾/2 in pm/V, with x, y and z along a, b and c: d₃₃ = +1328, d₃₂ = −34.3, d₃₁ = −22.2, and symmetry gives the rest.", "Kurtz and Perry's root mean square over orientations, as for a powder, is 557 pm/V. With the pump and its harmonic polarised alike, d reaches 1328 pm/V, along c.", "The electrons' refractive index at low frequency is 4.072 for light polarised along a, 3.574 along b and 3.984 along c. Miller's ratio, the powder's d over the cube of the mean susceptibility of 14.1, is 0.200 pm/V.", "The k-points, the basis and the real-space grids leave an error of up to about 100% of the largest entry of χ⁽²⁾. That is the program's own bound, whose part from the k-points was 2 to 25 times the true error in our tests.", "Spin–orbit coupling, which this response leaves out, closes the crystal's calculated gap, and if it closes the real one these values don't hold.", "The remaining notes are on the crystal's structure and ground state.", "Spin–orbit coupling takes the ground state's density of states at the Fermi level from 0.00 to 3.11 per eV per atom."]}, "run_times": {"this_property": ["r²SCAN DFPT Raman tensors and χ⁽²⁾ with their ground state, 2 runs (12 atoms, 896-point k-mesh for the field's response in a reduced basis): 87 min (45 k-points) and 92 min (112 k-points) on 16 vCPUs (Intel Xeon)."]}}